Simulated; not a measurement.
{"series": "decomposition of an adsorbed fragment, as the site changes (reaction: SiHCl* → SiH* + Cl*; crystal: Si; face: (001)-2×1; cover of the other sites: none)", "what_changes": "the site", "about": "These values are gathered from the members' own records, and the series may have further members that aren't given here. A pair of members is compared in the methods that have both. The methods disagree on it if two put it in opposite orders, each by more than any stated margin, and it's otherwise too close to tell if one is within that margin. Signs are counted likewise. A percentage is null where the mean size is within the margin. Agreement between methods doesn't show that they're right.", "quantities": [{"quantity": "the reaction energy, in eV", "methods_and_checks": ["Plane-wave PAW DFT on slabs in the DFT code, with no zero-point terms. A learned potential proposed the structures, r²SCAN+rVV10 converged them, and any other method is a single point on those. This sort of step missed our check against measurements. Against a barrier that we estimated from the measured lifetime of SiH₃ on Si(001) and an assumed prefactor, with zero-point terms added and the lowest of our mechanisms, r²SCAN+rVV10 was 0.34 eV too low (36% of its size). On the same structures the error was 0.34 eV (37%) in HSE06-D3(BJ), 0.53 eV (56%) in rev-vdW-DF2, 0.40 eV (43%) in RPBE. RPBE has no dispersion term, so can put a state that dispersion binds, as it does a large adsorbed molecule, far too high. The methods' agreement is therefore also counted without it."], "members": [{"member": "bridging neighbouring atoms of two dimers in one row (Si and Si)", "note": "Its own record lists a doubt. The program warned of one of its states in RPBE.", "r²SCAN+rVV10": 0.0, "HSE06-D3(BJ)": 0.16, "rev-vdW-DF2": 0.18, "RPBE": 0.26}, {"member": "bridging the two atoms of one dimer (Si and Si)", "r²SCAN+rVV10": 0.04, "HSE06-D3(BJ)": 0.12, "rev-vdW-DF2": 0.03, "RPBE": 0.15}], "agreement": {"margin": 0.03, "all methods but RPBE": {"on_each_member's_sign": {"agree": 0, "disagree": 0, "too_close_to_tell": 2}, "on_each_pair's_order": {"agree": 0, "disagree": 1}}, "all methods": {"on_each_member's_sign": {"agree": 0, "disagree": 0, "too_close_to_tell": 2}, "on_each_pair's_order": {"agree": 0, "disagree": 1}}, "HSE06-D3(BJ) against r²SCAN+rVV10": {"on_each_member's_sign": {"agree": 1, "disagree": 0, "too_close_to_tell": 1}, "on_each_pair's_order": {"agree": 0, "disagree": 1}, "mean_difference": 0.12, "mean_absolute_difference_as_percent_of_the_mean_size": null, "mean_absolute_difference_in_changes_between_members_as_percent_of_their_mean_size": 200.0}, "rev-vdW-DF2 against r²SCAN+rVV10": {"on_each_member's_sign": {"agree": 0, "disagree": 0, "too_close_to_tell": 2}, "on_each_pair's_order": {"agree": 0, "disagree": 1}, "mean_difference": 0.085, "mean_absolute_difference_as_percent_of_the_mean_size": null, "mean_absolute_difference_in_changes_between_members_as_percent_of_their_mean_size": 475.0}, "RPBE against r²SCAN+rVV10": {"on_each_member's_sign": {"agree": 1, "disagree": 0, "too_close_to_tell": 1}, "on_each_pair's_order": {"agree": 0, "disagree": 1}, "mean_difference": 0.185, "mean_absolute_difference_as_percent_of_the_mean_size": null, "mean_absolute_difference_in_changes_between_members_as_percent_of_their_mean_size": 375.0}}}]}